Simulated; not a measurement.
{"formula": "ZnSb2O6", "space_group": "P4_2/mnm", "property": "point defect", "of": {"defect": "Pr on Zn's site"}, "method": {"name": "r²SCAN supercell at one k-point, searched from several starting structures in PBEsol, relaxed in VASP, given its energies by single points in our DFT code, corrected for its size, and set against HSE06's band edges, with the 4f electrons of Pr held in the core, as many as Pr³⁺ has", "program": "VASP 6.6.1 for the supercells' structures, with our DFT code for their energies, our DFT code for the band edges and the permittivity, and pydefect 0.10.1 for the correction", "known_error": "This sort of defect wasn't checked systematically, but donors' levels deeper than 0.1 eV were 0.4 eV from measured ones on average, and anion vacancies' 0.6 eV; any level at which the 4f shell of Pr gains or loses an electron is missing, and so is any charge that needs one; formation energies were 0.5 eV off for Schottky and Frenkel pairs, nearly all in halides, and a like calculation of neutral oxygen vacancies was 0.8 eV off. All those tests but the oxygen vacancies' had VASP's energies for the supercells, and not our DFT code's. The cells weren't relaxed again in our DFT code, which would usually change the energies only slightly."}, "notes": ["Charges from +1 to −1 were calculated, in a supercell of 90 atoms whose images lie 10.4 Å apart. There, at one mean-value k-point, away from Γ, VASP relaxed ten defect structures with PBEsol, and then, with r²SCAN, the best at each charge that the defect held. A relaxation stops, often at its first step in the second functional, once it is predicted to gain under 4 meV more in the first or 8 meV in the second, and that gain is counted. One that runs out of steps may have up to 50 meV left. The size correction (after Kumagai and Oba) uses a static permittivity of 10.0 to 12.6 by axis.", "The competing phases have Pr only as trivalent, so a real phase with another valence could raise the defect's least cost.", "The remaining notes are on the crystal's structure and ground state.", "The gap of an oxide of Zn, Cd, In or tetravalent Sn in r²SCAN is often half the real one."], "caution": "Some of these results are doubtful; see the notes after them.", "values": {"host_band_gap_eV": 2.77, "stable_charges": [1, 0], "further_charges_may_be_stable": true, "transition_levels": [{"charges": "+1/0", "above_valence_band_eV": 2.74, "below_conduction_band_eV": 0.02, "kind": "shallow donor"}], "formation_energy_with_fermi_level_at_valence_band_top_eV": {"+1": -0.14, "0": 2.6}, "formation_energy_with_fermi_level_in_mid_gap_eV": 1.24, "growth_for_these_energies": {"favours_the_defect": "most", "chemical_potentials_from_elements_at_0_K_eV": {"Pr": -7.79, "Zn": -2.48}, "in_equilibrium_with": ["solid PrSbO₄ from the Materials Project", "solid PrSb₅O₁₂ (structure by analogy)"]}}, "structure": {"cell": {"a": 4.682, "c": 9.294}, "sites": [["Zn", "2a", 0, 0, 0], ["Sb", "4e", 0, 0, 0.3322], ["O", "4f", 0.3111, 0.3111, 0], ["O", "8j", 0.3007, 0.3007, 0.3267]], "relaxed_in": "r²SCAN", "starting_structure": "a measured one from the Crystallography Open Database"}, "ground_state": {"method": "r²SCAN", "program": "our DFT code", "energy_above_hull_meV_per_atom": 0, "magnetic_order": "none"}, "notes_on_the_results": {"notes": ["Aligned by the mean electrostatic potential, HSE06's valence-band top lies 0.93 eV below r²SCAN's, and its conduction-band bottom 0.28 eV above r²SCAN's, whose gap is 1.56 eV with the supercell's settings. These values leave out spin–orbit coupling, which hardly changes the ground state's gap. Unless it is said below, a deep level stays put while those edges move, so its depth changes by that edge's shift.", "The formation energies and levels are from single points in our DFT code with r²SCAN, at the same k-point, on the structures that VASP relaxed: the perfect cell's and the defect's at a charge of +1. The elements' energies are our DFT code's too, as the chemical potentials are. The structures, the spins, the orbitals that decide which states count and the band masses are VASP's. So are r²SCAN's own gap and band edges above. Our DFT code holds the 4f electrons of Pr in the core too, with an f projector that was set by agreement with VASP.", "The level (+1/0) is shallow: no deeper state of its electron was found by a search that began in PBEsol, and a hydrogen-like model with a calculated band mass of 0.25 free-electron masses binds it by roughly 0.025 eV.", "At a charge of +1, it has 6 O at 2.23 to 2.40 Å, where Zn had 6 O at 2.07 Å, and lies 0.4 Å off the site.", "The 4f electrons of Pr are held in the core, so any band edge, level or trapping that they would bring is left out. At a charge of −1 the extra electrons spread widely from each of the search's usual starting structures that settled in PBEsol, whose conduction band lies too low. So four distorted starting structures were relaxed again at a k-point where that band lies 0.97 eV higher. None gave a settled structure with those electrons localised in the gap. A DX centre isn't ruled out.", "O₂ is taken as no richer than at 1000 K and 1 bar, and all else is at 0 K. With the Fermi level less than 0.14 eV above the valence-band top its energy is below zero, so it would form until it had pushed the Fermi level back.", "Only the nearest neighbours are listed, so longer bonds may be left out. HSE06 often makes so wide a gap too narrow, by a few tenths of an eV or, in the widest, by over 2 eV, so levels may lie further from one edge or both than is given, and one just inside the true gap may be missed. The edges' error also passes into the formation energies of charged states, and of those with a shallow or localised carrier."]}, "run_times": {"this_property": ["Our DFT code, r²SCAN single point (18 atoms, 75 k-points): 7 s on 4 vCPUs (Intel Xeon 6975P-C).", "Our DFT code, HSE06 single point with band energies (18 atoms, 75 k-points, bands at 2 k-points): 68 s on 16 vCPUs (AMD EPYC).", "Our DFT code, r²SCAN single point with band energies (18 atoms, 108 k-points, bands at 4 k-points): 11 s on 4 vCPUs (Intel Xeon Platinum 8488C).", "Our DFT code, r²SCAN DFPT Γ-point phonons, permittivity and Born charges with their ground state (18 atoms, 64 k-points, further k-points of its own for the field's response): 2.4 min on 4 vCPUs (AMD EPYC).", "pydefect, finite-size charge corrections, 11 runs: 2 to 3 s each on 4 vCPUs (AMD EPYC), summing to 25 s.", "Our DFT code, r²SCAN single point (90 atoms, 1 k-point, charged cell): 14 s on 16 vCPUs (Intel Xeon).", "Our DFT code, r²SCAN single point (90 atoms, 1 k-point): 7 s on 4 vCPUs (Intel Xeon).", "Its runs, timed or not, include those on the perfect crystal, and any on an element, but not those behind its hull of competing phases."]}}